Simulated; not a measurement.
{"formula": "GeSe", "space_group": "Pnma", "property": "electric field gradients and quadrupole couplings", "method": {"name": "r²SCAN+rVV10", "program": "dft", "known_error": "In our tests on 74 crystals, 83 quadrupole couplings of various elements lay typically 10% from the measured ones, and within 25% four times in five, though small ones can be far off."}, "notes": ["The gradients are for atoms at rest. Vzz is the tensor's principal value of largest size. A coupling is the size of eQVzz/h, for the isotope's tabulated quadrupole moment Q (Stone, IAEA, INDC(NDS)-0833, 2021).", "The remaining notes are on the crystal's structure and ground state.", "A real form can lie above another if it is made at high pressure or temperature. DFT can also misrank two forms, as r²SCAN puts rutile above anatase, and hcp Co above bcc."], "caution": "The crystal's structure or ground state is in some doubt; see the notes after the results.", "values": {"sites": {"Ge": {"Vzz_1e21_V_per_m2": -7.63, "asymmetry": 0.22, "Vzz_axis": "at 50° to its shortest bond (to Se)", "isotope": "73Ge", "quadrupole_coupling_size_MHz": 36.2, "highest_NQR_line_MHz": 6.0}, "Se": {"Vzz_1e21_V_per_m2": -11.6, "asymmetry": 0.08}}}, "structure": {"cell": {"a": 10.957, "b": 3.798, "c": 4.547}, "sites": [["Ge", "4c", 0.1242, 0.25, 0.1164], ["Se", "4c", 0.3518, 0.25, 0.9896]], "relaxed_in": "r²SCAN+rVV10", "starting_structure": "a measured one from the Crystallography Open Database"}, "ground_state": {"method": "r²SCAN+rVV10", "program": "dft", "energy_above_hull_meV_per_atom": 29, "magnetic_order": "none"}, "notes_on_the_results": {"notes": ["By Löwdin's projections, Ge's p orbital along the axis of Vzz holds 0.80 electrons, and the two across it 0.62 each on average. These counts move charge from anions to cations, so they compare only between sites with like neighbours, and to about 0.03 electron. So small an imbalance says little about the gradient.", "The remaining notes are on the crystal's structure and ground state.", "The crystal lies 29 meV per atom above another structure of this formula, one from Alexandria in space group R-3m.", "At its size, the gap in r²SCAN+rVV10 is typically 20 to 40% too narrow, by our tests, and can be under half the real one."]}, "run_times": {"this_property": ["r²SCAN+rVV10 single point with electric field gradients (8 atoms, 210 k-points): 22 s on 4 vCPUs (AMD EPYC).", "r²SCAN+rVV10 single point (8 atoms, 210 k-points): 33 s on 4 vCPUs (AMD EPYC).", "Together these used 3.7 vCPU-minutes."]}}